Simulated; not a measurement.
{"formula": "Si2BP", "space_group": "I-42d", "property": "phonon spectrum", "method": {"name": "harmonic phonons by finite displacements in r²SCAN", "program": "The DFT code for the forces and phonopy 4.13 for the interpolation, with our own scripts for the force constants and sums", "known_error": "In our tests of r²SCAN on insulators without moments, the highest optical frequency at Γ, without any longitudinal shift, was typically 1.3% from the measured one (91 crystals) and the entropy at 298 K 1.2% (62), with nine in ten within about 6 and 4%, but one soft polar mode was 30% too low."}, "notes": ["The force constants are from frozen waves at 4 distinct wavevectors, on a superlattice that is at least 9 Å across.", "The LO–TO splitting is from Born charges and ε∞ found by perturbation theory with r²SCAN.", "The optical frequencies at Γ are without the shift of the longitudinal modes.", "On a superlattice under 10 Å across the displacements may be off by 5% or more, since it has few of the long waves on which they rest.", "The sums over the modes are given whether or not the crystal survives to each temperature, and leave out anharmonicity and thermal expansion.", "An instability between the calculated wavevectors could be missed, as could a weak one to a uniform strain.", "The Debye temperature is that of a Debye spectrum with the same mean frequency, and can lie far from the usual one, which rests on the sound waves.", "The dispersion's lines are in the reciprocal axes of the conventional cell, and run from Γ up to the wave that doubles the primitive cell. A point with * is interpolated, which is least sure for the lowest branches, and can make a real mode imaginary. At ζ = 0 the longitudinal modes have their shift for that direction. On a superlattice under 10 Å across, a low mode with * can be off by half or more, as one was in our test of HfVGe.", "Wavevectors q are in the reciprocal axes of the conventional cell."], "values": {"has_imaginary_modes": false, "highest_frequency_cm-1": 795, "optical_frequencies_at_gamma_cm-1": [217, 217, 290, 294, 294, 312, 399, 407, 431, 431, 450, 463, 471, 471, 489, 653, 653, 713, 733, 733, 764], "highest_longitudinal_frequency_at_gamma_cm-1": 795, "frequencies_at_zone_boundary_cm-1": {"q = (1/2, 1/2, 0)": [164, 164, 168, 168, 196, 196, 274, 274, 349, 349, 446, 446, 455, 455, 471, 471, 484, 484, 684, 684, 698, 698, 757, 757], "q = (0, 0, 1)": [176, 176, 179, 179, 225, 225, 241, 241, 307, 307, 448, 448, 468, 468, 470, 470, 484, 484, 678, 678, 700, 700, 766, 766], "q = (1/2, 0, 1/2)": [184, 185, 212, 214, 234, 246, 298, 304, 305, 322, 374, 391, 442, 447, 456, 466, 472, 505, 675, 676, 716, 732, 739, 749]}, "dispersion_cm-1": {"(ζ, 0, 0)": {"ζ = 0": [0, 0, 0, 217, 217, 290, 294, 295, 312, 399, 407, 431, 432, 450, 463, 471, 477, 489, 653, 662, 713, 733, 762, 764], "ζ = 1/4*": [99, 112, 143, 226, 231, 257, 272, 297, 318, 386, 394, 432, 443, 444, 446, 466, 479, 487, 661, 666, 718, 728, 756, 758], "ζ = 1/2*": [179, 183, 206, 210, 249, 254, 282, 296, 302, 350, 359, 403, 422, 455, 463, 465, 474, 501, 676, 679, 716, 727, 740, 750], "ζ = 3/4*": [184, 193, 204, 204, 216, 241, 246, 267, 315, 316, 406, 435, 441, 454, 462, 477, 478, 504, 679, 695, 699, 705, 754, 756], "ζ = 1": [176, 176, 179, 179, 225, 225, 241, 241, 307, 307, 448, 448, 468, 468, 470, 470, 484, 484, 678, 678, 700, 700, 766, 766]}, "(ζ, ζ, 0)": {"ζ = 0": [0, 0, 0, 217, 217, 290, 294, 295, 312, 399, 407, 431, 432, 450, 463, 471, 477, 489, 653, 662, 713, 733, 762, 764], "ζ = 1/8*": [60, 74, 113, 216, 234, 266, 271, 304, 314, 399, 401, 434, 436, 444, 460, 467, 479, 484, 658, 664, 714, 733, 754, 764], "ζ = 1/4*": [115, 149, 197, 212, 214, 245, 252, 278, 310, 400, 420, 426, 442, 443, 451, 462, 478, 491, 667, 669, 712, 738, 738, 760], "ζ = 3/8*": [160, 179, 180, 194, 197, 215, 232, 298, 308, 388, 425, 438, 449, 458, 464, 466, 478, 491, 674, 680, 700, 719, 749, 758], "ζ = 1/2": [164, 164, 168, 168, 196, 196, 274, 274, 349, 349, 446, 446, 455, 455, 471, 471, 484, 484, 684, 684, 698, 698, 757, 757]}, "(0, 0, ζ)": {"ζ = 0": [0, 0, 0, 217, 217, 290, 294, 294, 313, 399, 407, 431, 431, 450, 471, 471, 471, 489, 653, 653, 713, 733, 733, 795], "ζ = 1/4*": [50, 50, 79, 216, 216, 279, 287, 287, 296, 416, 417, 432, 432, 443, 472, 472, 472, 487, 655, 655, 718, 730, 730, 793], "ζ = 1/2*": [99, 99, 154, 211, 211, 256, 268, 270, 270, 408, 437, 437, 444, 445, 473, 473, 474, 484, 661, 661, 721, 721, 733, 788], "ζ = 3/4*": [143, 143, 199, 199, 213, 236, 251, 251, 260, 363, 444, 444, 461, 465, 472, 472, 478, 485, 670, 670, 708, 708, 750, 779], "ζ = 1": [176, 176, 179, 179, 225, 225, 241, 241, 307, 307, 448, 448, 468, 468, 470, 470, 484, 484, 678, 678, 700, 700, 766, 766]}}, "density_of_states": {"bin_width_cm-1": 40, "percent_of_modes": [0, 0, 1, 3, 9, 10, 8, 6, 2, 5, 8, 17, 6, 0, 0, 0, 6, 8, 10, 1]}, "mean_frequency_cm-1": 429, "mean_frequency_by_element_cm-1": {"Si": 365, "B": 637, "P": 349}, "debye_temperature_of_the_mean_frequency_K": 823, "widest_gap_cm-1": 148, "branch_groups": [{"branches": 18, "range_cm-1": [0, 505], "kinetic_energy_percent": {"Si": 61, "P": 33}}, {"branches": 6, "range_cm-1": [653, 795], "kinetic_energy_percent": {"B": 83, "Si": 17}}], "zero_point_energy_meV_per_atom": 79.8, "vibrational_free_energy_meV_per_atom": {"50 K": 80, "100 K": 79, "200 K": 74, "298 K": 63, "600 K": -6, "1000 K": -150}, "vibrational_entropy_J_per_K_mol_atoms": {"50 K": 0.3, "100 K": 2.1, "200 K": 8.2, "298 K": 14.2, "600 K": 28.5, "1000 K": 40.4}, "isochoric_heat_capacity_J_per_K_mol_atoms": {"50 K": 1.0, "100 K": 5.0, "200 K": 12.8, "298 K": 17.4, "600 K": 22.5, "1000 K": 24.0}, "isochoric_specific_heat_at_298_K_J_per_g_K": 0.712, "mean_on_site_force_constant_N_per_m": {"Si": 260, "B": 278, "P": 253}, "rms_displacement_along_one_axis_at_298_K_Å": {"Si": 0.065, "B": 0.068, "P": 0.063}, "rms_displacement_along_one_axis_at_0_K_Å": {"Si": 0.045, "B": 0.054, "P": 0.043}, "rms_displacement_by_axis_at_298_K_Å": {"Si": {"c": 0.064, "perpendicular to c": 0.065}, "B": {"c": 0.067, "perpendicular to c": 0.069}, "P": {"c": 0.064, "perpendicular to c": 0.063}}}, "structure": {"cell": {"a": 4.966, "c": 9.861}, "sites": [["Si", "8d", 0.2011, 0.25, 0.125], ["B", "4a", 0, 0, 0], ["P", "4b", 0, 0, 0.5]], "relaxed_in": "r²SCAN", "starting_structure": "a calculated one from the Alexandria database"}, "ground_state": {"method": "r²SCAN", "program": "dft", "energy_above_hull_meV_per_atom": 38, "magnetic_order": "none"}, "notes_on_the_results": {"notes": ["The zone's boundary is listed only where a wave doubles the cell. The softest mode there has 57% of its kinetic energy on Si and 34% on P, and moves the atoms mostly perpendicular to c.", "The remaining notes are on the crystal's structure and ground state.", "At its size, the gap in r²SCAN is typically 20 to 40% too narrow, by our tests, and can be under half the real one."]}, "run_times": {"this_property": ["r²SCAN single point (8 atoms, 576 k-points): 10 s on 4 vCPUs (AMD EPYC).", "r²SCAN single point, 30 runs: from 8 s (8 atoms, 576 k-points) to 22 s (16 atoms, 288 k-points) on 16 vCPUs (AMD EPYC), summing to 8.1 min.", "r²SCAN DFPT permittivity and Born charges with their ground state (8 atoms, 400 k-points, further k-points of its own for the field's response): 11 s on 16 vCPUs (AMD EPYC).", "phonopy, phonon spectrum and thermal properties from given force constants (8 atoms): 3 s on 4 vCPUs (AMD EPYC).", "phonopy, phonon density of states from given force constants (8 atoms): 2 s on 4 vCPUs (AMD EPYC).", "phonopy, phonon dispersion from given force constants (8 atoms): 2 s on 4 vCPUs (AMD EPYC).", "Together these used 2.2 vCPU-hours."]}}